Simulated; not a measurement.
{"formula": "NpMo2O6", "space_group": "P4_2/mnm", "property": "electric field gradients and quadrupole couplings", "method": {"name": "r²SCAN+U (U = 1 eV on Np and 2.7 eV on Mo)", "program": "dft", "known_error": "In our tests on 74 crystals, none a known magnet or with a U, 83 quadrupole couplings lay typically 10% from the measured ones, but small ones can be far off, and in four salts with nearly degenerate d orbitals Fe's Mössbauer splittings were mostly 1.6 to 3 times too large."}, "notes": ["The gradients are for atoms at rest. Vzz is the tensor's principal value of largest size. A coupling is the size of eQVzz/h, for the isotope's tabulated quadrupole moment Q (Stone, IAEA, INDC(NDS)-0833, 2021). A site's number counts its element's sites in the structure's order.", "Spin–orbit coupling is left out, which can move the gradients at and beside Np. In our tests it moved some heavy elements' by next to nothing, and Bi's in Bi₂Se₃ by over half.", "The gradients are those of the magnetic state, whose order, uneven filling of the orbitals or slight distortion can give a site a gradient or an asymmetry that the structure's symmetry forbids. Where it makes a site's atoms differ, the largest is given. An NQR line leaves out the hyperfine field of that order, which would split it.", "The remaining notes are on the crystal's structure and ground state.", "The ground state's moments on neptunium are the spins alone, without the orbital moments that spin–orbit coupling brings. The real moments on neptunium, and their order, may be quite different, or they may vanish.", "r²SCAN+U can choose the wrong magnetic order, or give one to a crystal that really has none."], "caution": "Some of these results are doubtful; see the notes after them.", "values": {"sites": {"Np": {"Vzz_1e21_V_per_m2": null}, "Mo": {"Vzz_1e21_V_per_m2": -5.8, "asymmetry": 0.85, "isotope": "95Mo", "quadrupole_coupling_size_MHz": 3.08, "highest_NQR_line_MHz": 0.836}, "O1": {"Vzz_1e21_V_per_m2": 1.64, "asymmetry": 0.99, "isotope": "17O", "quadrupole_coupling_size_MHz": 1.02, "highest_NQR_line_MHz": 0.269}, "O2": {"Vzz_1e21_V_per_m2": -2.96, "asymmetry": 0.68, "Vzz_axis": "at right angles to c", "isotope": "17O", "quadrupole_coupling_size_MHz": 1.83, "highest_NQR_line_MHz": 0.511}}}, "structure": {"cell": {"a": 4.846, "c": 9.778}, "sites": [["Np", "2a", 0, 0, 0], ["Mo", "4e", 0, 0, 0.3325], ["O", "4f", 0.3165, 0.3165, 0], ["O", "8j", 0.2991, 0.2991, 0.327]], "relaxed_in": "r²SCAN+U (U = 1 eV on Np and 2.7 eV on Mo)", "starting_structure": "a calculated one from the Alexandria database"}, "ground_state": {"method": "r²SCAN+U", "program": "dft", "energy_above_hull_meV_per_atom": 106, "magnetic_order": "ferromagnetic"}, "notes_on_the_results": {"notes": ["In 10²¹ V/m², Vzz comes out as +47.0 (asymmetry 0.26) at Np. That isn't given as a value, since the f shell may be partly filled, and this calculation can't be relied on for which of its orbitals are filled.", "By Löwdin's projections, O1's p orbital along the axis of Vzz holds 1.63 electrons, and the two across it 1.64 each on average; O2's p orbital along the axis of Vzz holds 1.68 electrons, and the two across it 1.60 each on average. These counts move charge from anions to cations, so they compare only between sites with like neighbours, and to about 0.03 electron. In our tests an imbalance of under 0.2 electron followed the gradient poorly.", "At Mo, a coarser mesh of k-points may change the gradient by up to a quarter, or by 0.04 × 10²¹ V/m² where it is small.", "Where the asymmetry is near 1, Vzz's sign and axis say little.", "The remaining notes are on the crystal's structure and ground state.", "The electrons with a U may settle in several states, and this is the lowest that a search found in this cell.", "A U works against bonds between atoms of Mo or W, and favours moments in their place. In this crystal, atoms of Mo or W have moments, and their polyhedra share edges or faces. Not all such neighbours really bond. But if these do, their moments, their couplings and the gap may be false, and a form with shorter bonds may be more stable. An oxide may also seem much more stable than it is: of 36 with such moments, the U lowered the energy above the hull in 28, and by over 100 meV per atom in 11.", "The crystal comes out as a metal with its U, which suits insulators: a U favours moments, and an order of charges or orbitals that would open a gap can be missed."]}, "run_times": {"this_property": ["r²SCAN+U single point with electric field gradients, 2 runs (18 atoms, spin-polarised): 46 s (384 k-points) and 55 s (800 k-points) on 16 vCPUs (Intel Xeon).", "r²SCAN+U single point (18 atoms, 384 k-points, spin-polarised): 72 s on 16 vCPUs (Intel Xeon).", "Together these used 46 vCPU-minutes."]}}